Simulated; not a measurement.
{"formula": "CdTe", "space_group": "P6_3mc", "property": "doping limits", "method": {"name": "r²SCAN+rVV10 supercells of the charged native defects, at one k-point, corrected for their size, and set against HSE06's band edges", "program": "VASP 6.6.1, with our DFT code for the band edges and the permittivity, and pydefect 0.10.1 for the correction", "known_error": "Where two crystals' limits differed by 0.75 eV or more, the one with the lower value had reached the higher measured carrier density in 26 of 26 p-type pairs, mostly against three oxides, and 36 of 47 n-type ones, and in wide gaps the limits can be too hopeful by 0.7 eV or more."}, "notes": ["The limits are from vacancies of Cd and Te; interstitial Cd and Te; the antisites Te on Cd and Cd on Te. Net charges are in brackets, with any spin. With its electrons paired, each is taken at its usual charges, or, if it has none, at growing charges of both signs, up to one that is too great for it, and beyond 4 only as far as its ions' full charges lead. Unpaired electrons are tried where one of those states has a level for them. A listed state needn't be the defect's stable one anywhere in the gap, and at a high charge may include carriers that the host traps beside it. The supercell has 48 atoms, and its images lie 11.9 Å apart. There, at one mean-value k-point, away from Γ, VASP relaxed 31 defect structures with PBEsol, and then, with r²SCAN+rVV10, each defect's best at each charge that it held. A relaxation stops, often at its first step in the second functional, once it is predicted to gain under 4 meV more in the first or 8 meV in the second, and that gain is counted. One that runs out of steps may have up to 50 meV left. The size correction (after Kumagai and Oba) uses a static permittivity of 10.0 to 10.4 by axis.", "A limit is the Fermi level at which the first of these native defects costs nothing, and says nothing of whether a dopant dissolves or is shallow.", "The remaining notes are on the crystal's structure and ground state.", "The gap in r²SCAN+rVV10 is typically 20 to 30% too narrow, by our tests.", "With spin–orbit coupling a gap in r²SCAN+rVV10 is usually too narrow, so it needn't be nearer the real one than the gap without."], "caution": "Some of these results are doubtful; see the notes after them.", "values": {"host_band_gap_eV": 1.61, "p_type_limit_above_valence_band_eV": -0.36, "n_type_limit_below_conduction_band_eV": -0.26, "growth_for_these_limits": "the best for each doping"}, "structure": {"cell": {"a": 4.605, "c": 7.55}, "sites": [["Cd", "2b", "1/3", "2/3", 0], ["Te", "2b", "1/3", "2/3", 0.3742]], "relaxed_in": "r²SCAN+rVV10", "starting_structure": "a calculated one from the Materials Project"}, "ground_state": {"method": "r²SCAN+rVV10", "program": "our DFT code", "energy_above_hull_meV_per_atom": 0, "magnetic_order": "none"}, "notes_on_the_results": {"notes": ["Aligned by the mean electrostatic potential, HSE06's valence-band top lies 0.22 eV below r²SCAN+rVV10's, and its conduction-band bottom 0.18 eV above r²SCAN+rVV10's, whose gap is 1.21 eV with the supercell's settings. These values leave out spin–orbit coupling, which narrows the ground state's gap by 0.26 eV. The chemical potentials are bounded by the crystal's competing phases, calculated in our DFT code with r²SCAN+rVV10 at 0 K. Any lower form of its own formula is ignored.", "p-type limit: −0.36 eV, counted from the valence-band top into the gap, and so inside the band. Only with the Fermi level there would interstitial Cd (2+) cost nothing. This is in the growth that favours p-type doping most, with chemical potentials, counted from the elements at 0 K, of −1.03 eV for Cd and 0.00 eV for Te, in equilibrium with elemental Te.", "In that growth, with the Fermi level at the valence-band top, the formation energies, in the order in which the donors would pin it, are 0.73 eV for interstitial Cd (2+), 0.90 eV for Te on Cd (2+), 1.32 eV for the Te vacancy (2+), 3.89 eV for Cd on Te (4+), 3.16 eV for Cd on Te (3+, spin 1/2), 1.08 eV for Te on Cd (+, spin 1/2), 2.54 eV for Cd on Te (2+), 1.49 eV for interstitial Cd (+, spin 1/2) and 3.37 eV for Cd on Te (+, spin 1/2). Where a defect costs more at a greater charge, by these energies it never takes that charge with the Fermi level in the gap. Interstitial Cd (2+) has 6 Te at 2.95 to 3.52 Å and 3 Cd at 3.14 to 3.20 Å.", "n-type limit: −0.26 eV, counted from the conduction-band bottom into the gap, and so inside the band. Only with the Fermi level there would the Cd vacancy (2−) cost nothing. By HSE06's edges that is too near the edge to tell whether n-type doping is hindered. This is in the growth that favours n-type doping most, with chemical potentials, counted from the elements at 0 K, of 0.00 eV for Cd and −1.03 eV for Te, in equilibrium with elemental Cd.", "In that growth, with the Fermi level at the conduction-band bottom, the formation energies, in the order in which the acceptors would pin it, are 0.52 eV for the Cd vacancy (2−), 1.54 eV for the Te vacancy (2−), 2.52 eV for the Te vacancy (3−, spin 1/2), 4.46 eV for Cd on Te (4−), 2.34 eV for Cd on Te (2−), 3.55 eV for Cd on Te (3−, spin 1/2), 3.09 eV for interstitial Te (2−), 1.75 eV for the Te vacancy (−, spin 1/2), 1.77 eV for the Cd vacancy (−, spin 1/2), 2.03 eV for Cd on Te (−, spin 1/2) and 3.40 eV for interstitial Te (−, spin 1/2). Where a defect costs more at a greater charge, by these energies it never takes that charge with the Fermi level in the gap. Around the Cd vacancy (2−), its 4 nearest Te (at first 2.82 Å away) move about 0.3 Å inwards.", "Te on Cd (4+) and Te on Cd (3+) are left out, since each doesn't hold that charge here, and takes electrons from the valence band or from distant atoms. Whether a defect holds a charge was tested only in PBEsol or r²SCAN, so a state that is left out might be held with the Fermi level between r²SCAN's band edge and HSE06's. The p-type limit lies beyond r²SCAN's own band edge, so such a state could pin the Fermi level sooner. A hole or an electron in a wide orbital that is made of a band's own states is taken to move with that band's edge from r²SCAN to HSE06. The formation energies above include that change, which is 0.22 eV for the Cd vacancy (−, spin 1/2) and 0.18 eV for Cd on Te (3−, spin 1/2).", "Another form of this crystal is 3 meV per atom lower, so this one may be unstable to a distortion that this supercell can't hold."]}, "run_times": {"this_property": ["Our DFT code, r²SCAN single point, 2 runs (4 atoms): 6 s (75 k-points) and 7 s (320 k-points) on 4 vCPUs (AMD EPYC).", "Our DFT code, r²SCAN single point with band energies, 3 runs (4 atoms): from 6 s (75 k-points, bands at 3 k-points) to 10 s (75 k-points, bands at 60 k-points) on 4 vCPUs, summing to 22 s.", "Our DFT code, HSE06 single point (4 atoms, 144 k-points): 20 s on 16 vCPUs (AMD EPYC).", "Our DFT code, r²SCAN DFPT Γ-point phonons, permittivity and Born charges with their ground state (4 atoms, 196 k-points, 600-point k-mesh for the density and further k-points of its own for the field's response): 91 s on 4 vCPUs (AMD EPYC).", "pydefect, finite-size charge corrections, 51 runs: 2 to 4 s each on 4 vCPUs, summing to 2.1 min.", "Its runs, timed or not, include those on the perfect crystal, and any on an element, but not those behind its hull of competing phases."]}}